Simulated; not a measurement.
{"formula": "LaNiPtGa2", "space_group": "P4/nmm", "property": "electric field gradients and quadrupole couplings", "method": {"name": "r²SCAN", "program": "our DFT code", "known_error": "These runs use's own PAW data, which differ from the ground state's."}, "notes": ["The gradients are for atoms at rest. Vzz is the tensor's principal value of largest size. A coupling is the size of eQVzz/h, for the isotope's tabulated quadrupole moment Q (Stone, IAEA, INDC(NDS)-0833, 2021). A site's number counts its element's sites in the structure's order.", "Spin–orbit coupling is left out, which can move the gradients at and beside Pt. In our tests it moved some heavy elements' by next to nothing, and Bi's in Bi₂Se₃ by over half.", "We haven't compared a gradient at Pt with measurement, so the known error doesn't cover it."], "caution": "Some of these results are doubtful; see the notes after them.", "structure": {"origin_choice": 2, "cell": {"a": 4.181, "c": 10.377}, "sites": [["La", "2c", 0.25, 0.25, 0.263], ["Ni", "2c", 0.25, 0.25, 0.6258], ["Pt", "2a", 0.75, 0.25, 0], ["Ga", "2b", 0.75, 0.25, 0.5], ["Ga", "2c", 0.25, 0.25, 0.858]], "relaxed_in": "r²SCAN", "starting_structure": "a calculated one from the Open Quantum Materials Database"}, "values": {"sites": {"La": {"Vzz_1e21_V_per_m2": 1.99, "asymmetry": 0.0, "isotope": "139La", "quadrupole_coupling_size_MHz": 9.92, "highest_NQR_line_MHz": 2.13}, "Ni": {"Vzz_1e21_V_per_m2": -2.06, "asymmetry": 0.0, "isotope": "61Ni", "quadrupole_coupling_size_MHz": 8.09, "highest_NQR_line_MHz": 4.04}, "Pt": {"Vzz_1e21_V_per_m2": 2.39, "asymmetry": 0.0, "Vzz_axis": "along c"}, "Ga1": {"Vzz_1e21_V_per_m2": -3.56, "asymmetry": 0.0, "isotope": "69Ga", "quadrupole_coupling_size_MHz": 14.7, "highest_NQR_line_MHz": 7.37}, "Ga2": {"Vzz_1e21_V_per_m2": -5.33, "asymmetry": 0.0, "isotope": "69Ga", "quadrupole_coupling_size_MHz": 22.1, "highest_NQR_line_MHz": 11.0}}}, "ground_state": {"method": "r²SCAN", "program": "our DFT code", "energy_above_hull_meV_per_atom": 43, "magnetic_order": "none"}, "notes_on_the_results": {"notes": ["By Löwdin's projections in our DFT code, Pt's d orbitals hold 8.96 electrons, and dxy + dx²−y² − (dxz + dyz)/2 − dz² is −0.06, with z along the axis of Vzz. These counts move charge from anions to cations, so they compare only between sites with like neighbours, and to about 0.03 electron. A positive imbalance makes Vzz more positive, but uneven p orbitals, which aren't counted, often outweigh it.", "The gradient at Pt is what is left of large parts that cancel.", "The gradient at Ni is less sure than the known error says. In our repeats of gradients over 0.3 × 10²¹ V/m² that passed our other checks, our DFT code's and VASP's sizes differed by over a quarter at 17 of 48 sites of Ni, against 4% of the sites of most other elements.", "At La, Ni, Ga1 and Ga2, a coarser mesh of k-points may change the gradient by up to a quarter, or by 0.04 × 10²¹ V/m² where it is small.", "The remaining notes are on the crystal's structure and ground state.", "Another structure of this formula, one from OQMD in space group P4/nmm too but with its atoms arranged differently, lies 34 meV per atom below the crystal."]}, "run_times": {"this_property": ["Our DFT code, r²SCAN single point with electric field gradients (10 atoms, 2,250 k-points): 67 s on 4 vCPUs (Intel Xeon).", "Our DFT code, r²SCAN single point with electric field gradients on a coarser k-mesh as a check (10 atoms, 1,014 k-points): 33 s on 4 vCPUs (Intel Xeon).", "Our DFT code, r²SCAN single point (10 atoms, 486 k-points): 41 s on 4 vCPUs (Intel Xeon).", "Together these used 9.4 vCPU-minutes."]}}